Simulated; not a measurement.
{"formula": "TaGaAl", "space_group": "Cmcm", "property": "optical response and colour of a metal", "method": {"name": "r²SCAN", "program": "dft", "known_error": "In our tests on 21 metals, its reflectance near 633 nm missed the measured one by 4 percentage points in the median, but by 19 to 28 in copper, TiN and AuAl₂, and in an earlier test by 38 in VN."}, "notes": ["The spectrum is that of independent particles, without local fields or spin–orbit coupling. The free electrons' damping isn't calculated, but taken as 0.1 eV. The transitions between bands are smeared by 0.1 eV, and their lifetimes, which would smooth peaks and dips, are left out.", "A reflectance is a flat surface's at normal incidence, and the colour is that of its mirror reflection in daylight. They and ε are means over polarisations. The film is free-standing and has that mean ε, and the sunlight is AM1.5G. The sphere is far smaller than the wavelength, and a value for a range is a mean over photon energy.", "The lowest plasmon is taken as the first energy at which ε₁ rises through zero with an ε₂ under 2, or under 5 if that zero is sharp. The strongest peak of energy loss can lie far higher. Over 8 eV ε₁ often grazes zero, so the plasmon can be many eV wide, and another zero could have counted. Its energy hasn't been tested against measurement."], "values": {"unscreened_plasma_energy_of_free_electrons_eV": 4.56, "least_unscreened_plasma_energy_over_polarisations_eV": 3.69, "polarisation_of_plasmon_and_onset": "along c", "lowest_plasmon_eV": 18.28, "interband_onset_eV": null, "reflectance_percent": {"450 nm": 46, "550 nm": 45, "633 nm": 47, "650 nm": 48}, "permittivity_at_633_nm": {"ε1": 6.2, "ε2": 16}, "interband_ε2": {"0.5 eV": 34, "0.75 eV": 27, "1 eV": 22, "1.25 eV": 18, "1.5 eV": 17, "2 eV": 15, "3 eV": 19, "5 eV": 19}, "colour_CIELAB": {"L*": 73, "a*": 1, "b*": -1, "C*": 2}, "sunlight_absorbed_by_an_opaque_piece_percent": 48, "daylight_through_a_10_nm_film_percent": 27, "width_of_hyperbolic_range_eV": 0.0, "absorption_of_a_small_sphere_in_water_um2_per_um3": {"400 to 700 nm": 12, "700 to 1350 nm": 5.7}, "mean_interband_ε2_from_800_to_2500_nm": 23}, "structure": {"cell": {"a": 3.858, "b": 13.372, "c": 3.731}, "sites": [["Ta", "4c", 0, 0.0881, 0.25], ["Ga", "4c", 0, 0.4259, 0.25], ["Al", "4c", 0, 0.7499, 0.25]], "relaxed_in": "r²SCAN", "starting_structure": "a calculated one from the Alexandria database"}, "ground_state": {"method": "r²SCAN", "program": "dft", "energy_above_hull_meV_per_atom": 66, "magnetic_order": "none"}, "notes_on_the_results": {"notes": ["The free electrons' plasma energy is 4.56 eV (4.0 along a, 3.7 along b and 5.7 along c). The plasmon is given for light polarised along c, where the crystal conducts best. That polarisation's ε₁ first rises through zero at 2.05 eV, but with an ε₂ of 12 that is too damped to count as a plasmon. The lowest zero that is sharp, or has little loss, is the plasmon at 18.28 eV.", "Up to 8 eV, the mean ε₂ of the transitions between bands has local peaks of 19 at 3.0 eV and 19 at 4.7 eV. For light polarised along c, the ε₂ of the transitions between bands is already over 1 at 0.3 eV, the lowest energy that is looked at, so no onset is given. A clear window, in which it stays under 1 just above the plasmon, is looked for only where the plasmon lies under 5 eV.", "At 633 nm, by axis, ε is 10 + 13i along a, 10 + 23i along b and −1.8 + 13i along c. Depending on the polarisation, it reflects 41% along a, 51% along b and 49% along c, a contrast of 10 points.", "The absorption of a small sphere of it in water has no strong, clear peak between 0.5 and 5 eV, but rises to 28 μm² per μm³ by 5 eV. The sphere's plasmon needs ε₁ near −3.5 and a small ε₂.", "From 0.68 eV to 2.05 eV, ε₁ is negative for one polarisation and positive for another, and that is the widest of several such stretches. But to count as hyperbolic it has to be larger in size than ε₂ in both, and no such range is 0.05 eV wide. Within that stretch it comes nearest at 1.24 eV, where ε is 5.3 + 22i along a, 10 + 16i along b and −13 + 20i along c."]}, "run_times": {"this_property": ["r²SCAN single point with independent-particle optics (6 atoms, 672 k-points, 336-point k-mesh for the optics, 70 bands, k·p interpolation between the k-points): 55 s on 4 vCPUs (AMD EPYC)."]}}